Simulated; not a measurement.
{"formula": "PtTeSe4", "space_group": "C2/m", "property": "point defect", "of": {"defect": "interstitial Te"}, "method": {"name": "HSE06 supercell at one k-point, with the atoms held where r²SCAN+rVV10 left them after a search in PBEsol, and corrected for its size", "program": "VASP 6.6.1, with our DFT code for the band gap and the permittivities, and pydefect 0.10.1 for the correction"}, "notes": ["Charges from +4 to +2 were calculated, in a supercell of 48 atoms whose images lie 10.1 Å apart. There, at one mean-value k-point, away from Γ, VASP relaxed twelve defect structures with PBEsol, and then, with r²SCAN+rVV10, the best at each charge that the defect held. A relaxation stops, often at its first step in the second functional, once it is predicted to gain under 4 meV more in the first or 8 meV in the second, and that gain is counted. One that runs out of steps may have up to 50 meV left. The size correction (after Kumagai and Oba) uses a static permittivity of 13 to 63 by axis, from our DFT code's perturbation theory with r²SCAN. That functional gives this crystal a direct gap of only 0.40 eV, so the permittivity is a rough one, from a coarse k-mesh that avoids the points of high symmetry.", "Only its likeliest places were calculated, so a lower one may have been missed. Only the nearest neighbours are listed, so longer bonds may be left out.", "The remaining notes are on the crystal's structure and ground state.", "Without spin–orbit coupling, a narrow gap in r²SCAN+rVV10 of a compound of Sb, Te, Hg or Tl can be too wide as well as too narrow."], "values": {"host_band_gap_eV": 0.43, "stable_charges": null, "transition_levels": [{"charges": "+4/+2", "above_valence_band_eV": null, "below_conduction_band_eV": null}, {"charges": "+2/+1", "above_valence_band_eV": null, "below_conduction_band_eV": null}, {"charges": "+1/0", "above_valence_band_eV": null, "below_conduction_band_eV": null}]}, "structure": {"cell": {"a": 12.075, "b": 3.797, "c": 6.588, "beta": 101.02}, "sites": [["Pt", "2a", 0, 0, 0], ["Te", "2d", 0, 0.5, 0.5], ["Se", "4i", 0.1329, 0, 0.3474], ["Se", "4i", 0.3791, 0, 0.0923]], "relaxed_in": "r²SCAN+rVV10", "starting_structure": "a calculated one from the Open Quantum Materials Database"}, "ground_state": {"method": "r²SCAN+rVV10", "program": "our DFT code", "energy_above_hull_meV_per_atom": 63, "magnetic_order": "none"}, "notes_on_the_results": {"notes": ["VASP then ran HSE06 on two of the defect's structures and on the perfect cell, with the atoms held. Those are the states that were stable in r²SCAN or might become so, and the hybrid hasn't tested any other charge. The valence-band top is the perfect cell's highest level, moved by r²SCAN's step from its k-point to the true top, and the gap of 0.4 eV is HSE06's by our DFT code. These values leave out spin–orbit coupling, which widens the ground state's gap by 0.02 eV.", "As the Fermi level rises through the gap, the defect's charge seems to go from +4 to +2, then +1, then 0. (+4/+2) isn't settled: at a charge of +3, not every starting structure settled in the search for a distortion that traps its electron. Whatever that state's energy, the charges +4 and +2 cross 0.06 eV above the valence-band top and 0.36 eV below the conduction-band bottom. The charge of +2 may not be stable at all, since the state at a charge of +3 may lie lower. (+2/+1) is shallow: no supercell had that charge, and a hydrogen-like model with a calculated band mass of 0.32 free-electron masses binds it by roughly 0.022 eV. (+1/0) is shallow: no supercell had that charge, and a hydrogen-like model with a calculated band mass of 0.32 free-electron masses binds it by under 0.01 eV. No negative state was found to be stable in the gap.", "Counting from the valence-band top, the study from r²SCAN+rVV10's energies, in the same gap, has (+2/+1) shallow, about 0.022 eV from the conduction-band bottom by a hydrogen-like model; (+1/0) shallow, under 0.01 eV from the conduction-band bottom by a hydrogen-like model.", "At a charge of +4, it has 6 Se at 2.67 to 2.89 Å. At a charge of +2, it has 6 Se at 2.66 to 2.90 Å.", "At a charge of +4 and +2 at least one starting structure didn't settle, or rearranged the whole cell, and is left out. This method can miss carriers that trap themselves on low-spin Co in its oxides, so it may miss one on Pt here, and a shallow level may in truth be deep. No run was made at a charge of +1 and 0, so a deeper state there isn't ruled out. No run was made at a negative charge, since the search stops where PBEsol shows no level of the defect's own for more electrons, so such a state isn't ruled out. The search stops at a charge of +4, though the defect has more electrons to lose. So a level may be missing where the Fermi level is low. Not every starting structure settled in the search for a distortion that traps an electron at a charge of +4, so a lower state at a charge of +3 may have been missed.", "The remaining notes are on the crystal's structure and ground state.", "The crystal's relaxation began in space group P-1 with 6 atoms in the primitive cell, and ended within 0.03 Å of the higher symmetry of space group C2/m."], "on_the_method": {"known_error": "This sort of defect wasn't checked systematically, but donors' levels deeper than 0.1 eV were 0.3 eV from measured ones on average, and anion vacancies' 0.5 eV."}}, "run_times": {"this_property": ["Our DFT code, r²SCAN single point, 2 runs (6 atoms): 6 s (72 k-points) and 15 s (288 k-points) on 4 vCPUs (AMD EPYC).", "Our DFT code, r²SCAN single point with band energies (6 atoms, 160 k-points, bands at 390 k-points): 10 s on 16 vCPUs (AMD EPYC).", "Our DFT code, r²SCAN single point with band energies, 2 runs (6 atoms, 160 k-points): 14 s (bands at 91 k-points) and 14 s (bands at 90 k-points) on 4 vCPUs (AMD EPYC).", "Our DFT code, HSE06 single point with band energies, 3 runs (6 atoms, 112 k-points): from 3.0 min (bands at 9 k-points) to 4.0 min (bands at 14 k-points) on 16 vCPUs (AMD EPYC), summing to 10 min.", "Our DFT code, HSE06 single point (6 atoms, 112 k-points): 87 s on 16 vCPUs (AMD EPYC).", "Our DFT code, r²SCAN single point with band energies (6 atoms, 128 k-points, bands at 4 k-points): 10 s on 4 vCPUs (AMD EPYC).", "Our DFT code, r²SCAN DFPT permittivity and Born charges with their ground state (6 atoms, 72 k-points): 91 s on 16 vCPUs (AMD EPYC).", "Our DFT code, r²SCAN DFPT Γ-point phonons with their ground state (6 atoms, 72 k-points): 4.5 min on 16 vCPUs (AMD EPYC).", "pydefect, finite-size charge corrections, 16 runs: 2 to 4 s each on 4 vCPUs, summing to 42 s.", "Its runs, timed or not, include those on the perfect crystal, and the semilocal search for the defect's structures."]}}